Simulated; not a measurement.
{"formula": "Sc2Ti3Ga4", "space_group": "P2_1/c", "property": "magnetic moments under pressure", "method": {"name": "r²SCAN, from cells of slightly less and more volume with the shape and atoms relaxed, at 0 K", "program": "dft", "known_error": "In our tests of r²SCAN on three strongly magnetic metals, the net moment's fall with pressure was within 12% of the measured one in two of them, but three times too small in YFe₂, and in 29 crystals whose d ln m/d ln V was 1 or more, another meta-GGA found no magnetic order in half, and typically differed by a factor of two in the rest."}, "notes": ["The remaining notes are on the crystal's structure and ground state.", "r²SCAN can give a metal moments that are too large, or that the real one lacks, and can choose the wrong order."], "structure": {"cell": {"a": 7.068, "b": 7.055, "c": 6.826, "beta": 108.82}, "sites": [["Sc", "4e", 0.3099, 0.1703, 0.4343], ["Ti", "2a", 0, 0, 0], ["Ti", "4e", 0.2466, 0.6805, 0.2537], ["Ga", "4e", 0.0114, 0.1269, 0.6316], ["Ga", "4e", 0.4226, 0.535, 0.6418]], "relaxed_in": "r²SCAN", "starting_structure": "a calculated one from the Alexandria database"}, "values": {"log_moment_slope_with_log_volume": 1.01, "hydrostatic_bulk_modulus_GPa": 103}, "ground_state": {"method": "r²SCAN", "program": "dft", "energy_above_hull_meV_per_atom": 8, "magnetic_order": "ferromagnetic"}, "notes_on_the_results": {"notes": ["With 2% less and more volume (steps of 0.02 in ln V), and the shape and atoms relaxed, in the same magnetic order, the pressure changes by +2.16 and −1.98 GPa, which is a bulk modulus of 103 GPa. Each 1% of volume changes a by 0.34%, b by 0.32% and c by 0.32%, and the angles too.", "The integral of the spin density's size, which is 0.37 μB per atom, changes by −1.93% when squeezed and by +2.11% when stretched, so d ln m/d ln V is 1.01. The net moment changes by −0.033 and +0.037 μB per formula unit."]}, "run_times": {"this_property": ["r²SCAN relaxation in a fixed cell, 7 runs (18 atoms, 280 k-points, spin-polarised): from 88 s (2 steps) to 4.7 min (4 steps) on 16 vCPUs (Intel Xeon), summing to 19 min."]}}